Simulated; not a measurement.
{"formula": "K2PuAs2O6", "space_group": "C2/m", "property": "band gap", "method": {"name": "HSE06, without phonons or spin–orbit coupling", "program": "dft", "known_error": "We have no test on such magnets, and in our tests on four magnetic dioxides of actinides HSE06 missed the measured gap by 0.3 eV on average."}, "notes": ["The least direct gap is taken within one spin.", "Spin–orbit coupling, which is left out, splits a partly filled f shell, and may change this gap markedly.", "Coordinates of k are in the reciprocal axes of the conventional cell.", "The remaining notes are on the crystal's structure and ground state.", "A partly filled 5f shell has several states in r²SCAN, and a calculation can end in one that is up to 0.1 eV per atom above the lowest, with another gap and another ranking of the magnetic orders.", "r²SCAN puts the filled 5f levels of plutonium too high and the empty ones too low, so the real gap may be much wider than r²SCAN's, as it was by 1.5 to 2 eV in our tests of three dioxides.", "r²SCAN can choose the wrong magnetic order, or give one to a crystal that really has none."], "caution": "The crystal's structure or ground state is in some doubt; see the notes after the results.", "structure": {"cell": {"a": 10.208, "b": 5.937, "c": 6.942, "beta": 90.01}, "sites": [["K", "4i", 0.3334, 0, 0.8134], ["Pu", "2a", 0, 0, 0], ["As", "4i", 0.335, 0, 0.2954], ["O", "4i", 0.1841, 0, 0.1696], ["O", "8j", 0.0882, 0.2725, 0.8212]], "relaxed_in": "r²SCAN", "starting_structure": "a calculated one from the Alexandria database"}, "values": {"band_gap_eV": 2.84, "gap_type": "indirect", "valence_top_at": "zone-boundary point k = (0.5, 0.5, −0.5)", "conduction_bottom_at": "zone-boundary point k = (1, 0, −0.5)", "least_direct_gap_eV": 2.97, "least_direct_gap_at": "zone-boundary point k = (0.5, 0.5, −0.5)", "band_gap_with_spin_orbit_eV": null}, "ground_state": {"method": "r²SCAN", "program": "dft", "energy_above_hull_meV_per_atom": 59, "band_gap_eV": 1.17, "band_gap_with_spin_orbit_eV": 0.99, "magnetic_order": "ferromagnetic", "kind_of_order_is_decided_in_this_method": false}, "notes_on_the_results": {"notes": ["Both edges belong to the majority spin.", "HSE06 with spin–orbit coupling isn't set up here for magnets. The change that the coupling makes in r²SCAN would leave a gap of 2.65 eV, but what it does to this partly filled shell there needn't hold in HSE06.", "The remaining notes are on the crystal's structure and ground state.", "The crystal's structure is within 0.1 Å of space group P-3m1.", "The ground state's moments on plutonium are the spins alone, without the orbital moments that spin–orbit coupling brings. The real moments on plutonium, and their order, may be quite different, or they may vanish.", "The magnetic order is undecided, since the lowest states are too close to rank with confidence.", "The gap depends on the order: in r²SCAN and on the same k-points, another state, with opposed spins and no net moment, has a gap that is 0.12 eV wider.", "A run with spin–orbit coupling can settle in several states, so it was started both afresh and from the saved density of a run without the coupling. The start from the density gives the values with the coupling, since it ended 36 meV per Pu atom below the fresh start, which had a gap of 1.15 eV. These starts can't rule out a still lower state. Each run that read the density was on the DFT code, and its time includes a repeat of the run that saved it."]}, "run_times": {"this_property": ["HSE06 single point with band energies, 2 runs (11 atoms, 36 k-points, bands at 5 k-points, spin-polarised): 4.8 to 7.6 min each on 16 vCPUs (Intel Xeon).", "PBEsol+U single point, 2 runs (11 atoms, 18 k-points, spin-polarised): 13 to 23 s each on 4 vCPUs (Intel Xeon).", "PBEsol+U search for the lowest filling of the orbitals (11 atoms, 18 k-points, spin-polarised, light settings): 2.2 min on 4 vCPUs (Intel Xeon).", "Together these used 3.5 vCPU-hours."]}}